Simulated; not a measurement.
{"formula": "CrF4", "space_group": "C2/c", "property": "surface energy and band edges", "of": {"face": "(3 1 0)", "termination": "F, with half a plane of F at 0.34 Å, F at 0.81 Å, half a plane of F at 1.22 Å, F at 1.42 Å, F at 1.54 Å, Cr2F at 1.63 Å, 2 F at 2.02 Å, half a plane of F at 2.68 Å, F at 2.81 Å, 2 Cr at 2.94 Å, 3 F at 3.24 Å, half a plane of F at 3.56 Å and F at 3.97 Å beneath it as cut"}, "method": {"name": "r²SCAN+U+rVV10 (U = 1 eV on Cr) on a slab, with HSE06 for the band edges that are marked so", "program": "dft", "known_error": "Magnets with a gap are untested, and on ten faces of other crystals ionisation energies were on average 0.8 eV too low in r²SCAN and 0.4 eV off in HSE06, and up to 1.7 and 1.1 too low. No slab in those tests had a U."}, "notes": ["The slab was started in the crystal's magnetic order, and no other was tried at the face.", "Layers, chains or molecules can stay where the learned potential left them, with forces under the limit, so the outer atoms' moves are unsure.", "The moments are sizes, for each element's outermost atoms, however deep those lie. Each is within a sphere whose radius is about 0.4 of its atom's shortest bond, so a change in that bond at the face changes the value by that alone.", "The cut isn't flat, but goes round some atoms.", "The cut breaks no bond between nearest neighbours.", "In the slab's middle, the orbitals that have a U started from the crystal's own filling. Near its faces they went on from a thinner slab's, which had started from that too. The free atoms were slightly shaken. The outer ions' other fillings weren't searched, and one may lie lower.", "The slab is bare and stoichiometric. A learned potential (PET-OMat) chose its cut and starting positions, from which r²SCAN+U+rVV10 relaxed it, with its middle held. A reconstruction may have been missed.", "The remaining notes are on the crystal's structure and ground state.", "In our tests on five chlorides and bromides, the gap in r²SCAN with a U was up to 1.5 eV too narrow. We have tested no fluoride, whose gap may be several eV too narrow.", "r²SCAN+U+rVV10 can choose the wrong magnetic order, or give one to a crystal that really has none."], "caution": "Some of these results are doubtful; see the notes after them.", "structure": {"cell": {"a": 14.182, "b": 9.485, "c": 7.118, "beta": 102.51}, "sites": [["Cr", "8f", 0.0028, 0.2398, 0.4971], ["Cr", "8f", 0.1913, 0.4978, 0.6156], ["F", "4e", 0, 0.3174, 0.25], ["F", "4e", 0, 0.8222, 0.25], ["F", "8f", 0.0664, 0.1008, 0.103], ["F", "8f", 0.0669, 0.4106, 0.6058], ["F", "8f", 0.109, 0.3503, -0.0011], ["F", "8f", 0.1143, 0.1683, 0.5101], ["F", "8f", 0.1855, 0.4298, 0.3617], ["F", "8f", 0.2098, 0.0976, 0.8906], ["F", "8f", 0.2443, 0.346, 0.7133]], "relaxed_in": "r²SCAN+U+rVV10 (U = 1 eV on Cr)", "starting_structure": "a measured one from the Crystallography Open Database", "slab": {"atoms": 200, "thickness_A": 20.7, "surface_cell": {"a": 7.12, "b": 15.9, "gamma": 84.5}}}, "values": {"surface_energy_J_per_m2": 0.16, "ionisation_energy_eV": 9.39, "electron_affinity_eV": 8.07, "ionisation_energy_hse06_eV": 10.91, "electron_affinity_hse06_eV": 7.62, "gap_at_face_eV": 1.32, "tensile_surface_stress_averaged_over_directions_N_per_m": 0.0, "outer_atoms_move_out_from_slab_middle_A": {"F": 0.02}, "moment_within_spheres_of_topmost_atoms_μB": {"Cr": 1.55}, "their_moment_within_spheres_in_the_crystal_μB": {"Cr": 1.55}}, "ground_state": {"method": "r²SCAN+U+rVV10", "program": "dft", "energy_above_hull_meV_per_atom": 0, "magnetic_order": "antiferromagnetic"}, "notes_on_the_results": {"notes": ["In HSE06 the crystal and the slab may have their open shells in different states, so its band edges are less sure.", "Another cut of this face gives 0.27 J/m².", "The remaining notes are on the crystal's structure and ground state.", "Its volume ends 6% smaller than in the measured structure from which it began. The calculation leaves out thermal and zero-point expansion."]}, "run_times": {"this_property": ["The learned potential PET-OMat, first guess at the structure, which DFT may not use (40 atoms): 10 s on 4 vCPUs (Intel Xeon).", "The learned potential PET-OMat, screening and relaxations of candidate slabs, 5 runs: from 13 s (at most 96 atoms) to 22 min (at most 200 atoms, 10 faces) on 16 vCPUs (AMD EPYC), summing to 43 min.", "r²SCAN+U+rVV10 relaxation in a fixed cell, 10 runs (spin-polarised): from 79 s (40 atoms, 36 k-points, 6 steps) to 7.6 min (120 atoms, 6 k-points, cell with vacuum, 11 steps) on 16 vCPUs, summing to 37 min.", "r²SCAN+U+rVV10 relaxation in a fixed cell, 2 runs (200 atoms, spin-polarised, cell with vacuum): 9.5 min (6 k-points, 6 steps) and 13 min (8 k-points, 7 steps) on 32 vCPUs (AMD EPYC).", "r²SCAN+U+rVV10 single point, 16 runs (spin-polarised): from 22 s (40 atoms, 36 k-points) to 8.5 min (200 atoms, 8 k-points, cell with vacuum) on 16 vCPUs, summing to 35 min.", "r²SCAN+U+rVV10 single point with band energies, 5 runs (spin-polarised): from 17 s (40 atoms, 18 k-points, bands at 1 k-point) to 24 min (200 atoms, 6 k-points, bands at 17 k-points, cell with vacuum) on 16 vCPUs (AMD EPYC), summing to 56 min.", "HSE06 single point with band energies (40 atoms, 18 k-points, bands at 3 k-points, spin-polarised): 1.7 min on 32 vCPUs (AMD EPYC).", "HSE06 single point, 3 runs (spin-polarised, cell with vacuum): from 73 min (80 atoms, 4 k-points) to 90 min (120 atoms, 2 k-points) on 32 vCPUs (AMD EPYC), summing to 4.1 h.", "HSE06 single point, out of memory (120 atoms, 6 k-points, spin-polarised, cell with vacuum): 68 s on 16 vCPUs (AMD EPYC).", "Together these used 190 vCPU-hours.", "These runs were for 4 cuts of its faces together."]}}